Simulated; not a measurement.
{"formula": "Sr2NiIr3Si4", "space_group": "P-4m2", "property": "Bader charges", "method": {"name": "r²SCAN, with Bader's analysis of the density", "program": "our DFT code", "known_error": "In our tests on over 100 crystals, our DFT code's and VASP's mean charges of an element differed by 0.01 e in the median, and by about 0.3 e at most, in perchlorates, where our DFT code's match a calculation with all the electrons."}, "notes": ["Sites are numbered by element in the order of the structure's list, and are given only where an element's atoms differ by 0.05 e or more.", "A Bader charge is not an oxidation state: in a salt it's usually smaller, and in an alloy it also counts how the atoms share the space.", "Our own script averages the atoms' charges, and gives any maximum of the density on a bond between two like atoms of a non-metal or metalloid to those atoms.", "Electrons between the atoms, as in an electride, count as an atom's unless the density has a maximum there.", "The values leave out spin–orbit coupling."], "caution": "The crystal's structure or ground state is in some doubt; see the notes after the results.", "values": {"mean_charges_e": {"Sr": 1.38, "Ni": -0.24, "Ir": -1.9, "Si": 0.8}, "charges_of_unlike_sites_e": {"Ir1": -1.76, "Ir2": -1.97, "Si1": 1.08, "Si2": 1.09, "Si3": 0.51}, "mean_basin_volumes_Å3": {"Sr": 16.2, "Ni": 14.4, "Ir": 25.2, "Si": 12.9}}, "structure": {"cell": {"a": 4.163, "c": 10.031}, "sites": [["Sr", "2g", 0, 0.5, 0.2494], ["Ni", "1a", 0, 0, 0], ["Ir", "1b", 0.5, 0.5, 0], ["Ir", "2g", 0, 0.5, 0.6255], ["Si", "1c", 0.5, 0.5, 0.5], ["Si", "1d", 0, 0, 0.5], ["Si", "2g", 0, 0.5, 0.8801]], "relaxed_in": "r²SCAN", "starting_structure": "a calculated one from the Alexandria database"}, "ground_state": {"method": "r²SCAN", "program": "our DFT code", "energy_above_hull_meV_per_atom": 99, "magnetic_order": "ferromagnetic", "kind_of_order_is_decided_in_this_method": false}, "notes_on_the_results": {"notes": ["The remaining notes are on the crystal's structure and ground state.", "The magnetic order is undecided, since the lowest states are too close to rank with confidence. DFT often gives a metal weak moments that the real one lacks, so this one's may not be real."]}, "run_times": {"this_property": ["Our DFT code, r²SCAN single point with Bader charges (10 atoms, 576 k-points, spin-polarised): 41 s on 16 vCPUs (AMD EPYC)."]}}